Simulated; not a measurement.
{"formula": "CdBeTe2", "space_group": "Pna2_1", "property": "Bader charges", "method": {"name": "r²SCAN+rVV10, with Bader's analysis of the density", "program": "our DFT code", "known_error": "In our tests on over 100 crystals, our DFT code's and VASP's mean charges of an element differed by 0.01 e in the median, and by about 0.3 e at most, in perchlorates, where our DFT code's match a calculation with all the electrons."}, "notes": ["A Bader charge is not an oxidation state: in a salt it's usually smaller, and in an alloy it also counts how the atoms share the space.", "Our own script averages the atoms' charges, and gives any maximum of the density on a bond between two like atoms of a non-metal or metalloid to those atoms.", "The values leave out spin–orbit coupling.", "The remaining notes are on the crystal's structure and ground state.", "The gap in r²SCAN+rVV10 is typically 20 to 30% too narrow, by our tests.", "With spin–orbit coupling a gap in r²SCAN+rVV10 is usually too narrow, so it needn't be nearer the real one than the gap without."], "values": {"mean_charges_e": {"Cd": 0.59, "Be": 1.55, "Te": -1.07}, "mean_basin_volumes_Å3": {"Cd": 23.5, "Be": 3.1, "Te": 42.3}}, "structure": {"cell": {"a": 7.326, "b": 8.611, "c": 7.044}, "sites": [["Cd", "4a", 0.0871, 0.1232, 0], ["Be", "4a", 0.0735, 0.6261, 0.0023], ["Te", "4a", 0.0592, 0.6021, 0.6542], ["Te", "4a", 0.1062, 0.1479, 0.602]], "relaxed_in": "r²SCAN+rVV10", "starting_structure": "a calculated one from the Alexandria database"}, "ground_state": {"method": "r²SCAN+rVV10", "program": "our DFT code", "energy_above_hull_meV_per_atom": 18, "magnetic_order": "none"}, "run_times": {"this_property": ["Our DFT code, r²SCAN+rVV10 single point with Bader charges (16 atoms, 96 k-points): 16 s on 16 vCPUs (AMD EPYC)."]}}